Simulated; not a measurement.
{"formula": "CuInS2", "space_group": "I-42d", "property": "surface energy and band edges", "of": {"face": "(0 0 1)", "terminations": ["half a plane of CuIn, with 2 S at 1.39 Å beneath it as cut", "half a plane of CuIn, with 2 S at 1.39 Å beneath it as cut"]}, "method": {"name": "r²SCAN on a slab, with HSE06 for the band edges that are marked so", "program": "dft", "known_error": "In our tests on ten faces, ionisation energies were on average 0.4 eV off in HSE06 and 0.8 in r²SCAN, and up to 1.1 and 1.7 too low (MgO), and seven faces' affinities 0.3 and 0.4 eV off on average, and up to 0.9 and 1.2; the surface energy is untested."}, "notes": ["The band edges are the crystal's own, and leave out the face's states in the gap, which either side may hold.", "The cut leaves half of one plane on each side, and a face that ends in a whole plane can have very different values.", "The cut breaks 6.6 Cu–S (2.31 Å) and 6.6 In–S (2.49 Å) bonds per nm², for the two new faces together.", "The slab's two sides end in the same planes, but their atoms may lie differently, so its energy and stress are their means, and any pair of numbers has one for each.", "The slab is bare and stoichiometric. A learned potential (PET-OMat) chose its cut and starting positions, from which r²SCAN relaxed it, with its middle held. A reconstruction may have been missed.", "The remaining notes are on the crystal's structure and ground state.", "r²SCAN puts Cu's and Ag's filled d levels too high, so such a compound's gap is typically 0.6 to 1.1 eV too narrow, and can close."], "caution": "Some of these results are doubtful; see the notes after them.", "structure": {"cell": {"a": 5.522, "c": 11.131}, "sites": [["Cu", "4a", 0, 0, 0], ["In", "4b", 0, 0, 0.5], ["S", "8d", 0.2217, 0.25, 0.125]], "relaxed_in": "r²SCAN", "starting_structure": "a measured one from the Crystallography Open Database", "slab": {"atoms": 64, "thickness_A": 22.3, "surface_cell": {"a": 7.81, "b": 7.81, "gamma": 90.0}}}, "values": {"mean_surface_energy_J_per_m2": 0.79, "ionisation_energy_eV": [4.36, 4.94], "electron_affinity_eV": [4.0, 4.58], "ionisation_energy_hse06_eV": [4.88, 5.38], "electron_affinity_hse06_eV": [3.68, 4.19], "empty_surface_states_below_conduction_bottom_eV": 0.23, "mean_tensile_surface_stress_averaged_over_directions_N_per_m": 0.5, "outer_atoms_move_out_from_slab_middle_A": [{"Cu": -1.17, "In": 0.46}, {"Cu": -1.2, "In": -1.09}]}, "measured": ["Measured on CuInS2 (chalcopyrite, I-42d): electron affinity 4.04 eV.", "Measured on CuInS2 (I-42d): ionisation energy 5.05 eV."], "ground_state": {"method": "r²SCAN", "program": "dft", "energy_above_hull_meV_per_atom": 0, "magnetic_order": "none"}, "notes_on_the_results": {"notes": ["Relaxing forms new S–S bonds of 2.15 Å.", "It moves In atoms by up to 1.5 Å, so the values are of a face that has rearranged, and may no longer end as it was cut."]}, "run_times": {"this_property": ["The learned potential PET-OMat, first guess at the structure, which DFT may not use (8 atoms): 9 s on 4 vCPUs (AMD EPYC).", "The learned potential PET-OMat, screening and relaxations of candidate slabs, 3 runs (at most 128 atoms): from 40 s (1 face) to 4.7 min (13 faces) on 16 vCPUs, summing to 6.8 min.", "r²SCAN relaxation in a fixed cell, 6 runs (cell with vacuum): from 25 s (24 atoms, 16 k-points, 5 steps) to 1.8 min (64 atoms, 9 k-points, 6 steps) on 16 vCPUs, summing to 5.1 min.", "r²SCAN single point, 15 runs: from 17 s (16 atoms, 126 k-points) to 4.3 min (64 atoms, 49 k-points, cell with vacuum) on 16 vCPUs, summing to 16 min.", "r²SCAN single point, 5 runs: from 17 s (8 atoms, 225 k-points) to 33 s (16 atoms, 112 k-points) on 4 vCPUs (AMD EPYC), summing to 2.1 min.", "r²SCAN single point with band energies, 3 runs (cell with vacuum): from 56 s (40 atoms, 25 k-points, bands at 20 k-points) to 3.0 min (64 atoms, 16 k-points, bands at 20 k-points) on 16 vCPUs (AMD EPYC), summing to 6.0 min.", "r²SCAN single point with band energies, 2 runs (8 atoms, bands at 1 k-point): 8 s (5×5×5 k-mesh) and 8 s (147 k-points) on 4 vCPUs (AMD EPYC).", "HSE06 single point (8 atoms, 5×5×5 k-mesh): 19 s on 16 vCPUs (AMD EPYC).", "HSE06 single point, 3 runs (9 k-points, cell with vacuum): from 3.8 min (24 atoms) to 39 min (48 atoms) on 16 vCPUs (AMD EPYC), summing to 50 min.", "Together these used 23 vCPU-hours.", "These runs were for 4 cuts of its faces together."]}}